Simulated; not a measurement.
{"material": "Fm-3m Ni(100) on I4/mcm Ir₃Si(001)", "family": "joints between two conductors", "design": {"substrate": "Ir3Si", "film": "Ni", "fit": 1}, "method": "One abrupt interface between two stoichiometric slabs in vacuum, at 0 K, with the film strained to the substrate. Indices are on the axes of each space group's standard setting. Each crystal was relaxed beforehand in r²SCAN+rVV10 in VASP. The learned potential PET-MAD ranked its faces and endings, and with D3 chose the arrangement, and but for magnetic metals and some other magnets set the film's thinning and inner displacements and each slab's far face, which DFT holds as they are. r²SCAN+rVV10 in our DFT code (PAW, 480 eV, dipole correction) relaxed up to 6 Å on each side of the interface, and the same atoms of each slab alone, for up to three pairs of endings. The values are those of the pair with the highest work of separation less the cost of its two cuts, which is the potential's less what the bare slabs gain in DFT.", "check_against_measurements": {"summary": "The works were compared with published values for 30 pairs. The 6 pairs of solid elements, whose values rest on estimated surface energies, were 0.27 J/m² off (root mean square), but the 24 of a metal on a carbide, nitride or boride, mostly measured as liquid drops and then raised by 28% (the median by which the solid metals' calculated surface energies exceed their liquids' measured surface tensions), were 1.3 J/m² too high on average, and their differences hardly beat predicting none (1.15 against 1.26 J/m²). The work functions of 41 faces, nearly all of elements, were 0.31 eV off, and 0.11 eV too low on average. Works between other compounds, and the distance, are unchecked. About a fifth of the library was added after this comparison: most of its magnets, ordered alloys and semimetals, every crystal of over 24 atoms, and those with Pr, Nd or a noble gas.", "properties": {"work of separation": {"bar": "missed, with an error in a change of 1.18 J/m², against a bar of 0.45 and 1.44 for predicting no change", "least_change_taken_as_resolved": "1.45 J/m²"}, "contact potential": {"bar": "missed, with an error in a change of 0.41 eV, against a bar of 0.30 and 0.82 for predicting no change", "least_change_taken_as_resolved": "0.45 eV"}}}, "warnings": ["Nothing tests how far the two crystals would react in time, or whether this interface could be grown. Other faces, endings or oxygen contents can give very different values."], "substrate": {"formula": "Ir3Si", "space_group": "I4/mcm", "lattice_lengths_A": [5.228, 5.228, 7.962], "face": "(001)", "cells_in_the_ending": 1, "outer_planes_before_relaxing": "Ir₄, Ir₂Si₂ at 2.0 Å", "on_the_relaxed_bare_face": "each element's outermost atom lies at a depth of 0.0 Å for Ir and 1.9 Å for Si", "bare_work_function_eV": 5.33}, "film": {"formula": "Ni", "space_group": "Fm-3m", "lattice_lengths_A": [3.469, 3.469, 3.469], "face": "(100)", "cells_in_the_ending": 1, "outer_planes_before_relaxing": "Ni, Ni at 1.7 Å", "note": "The lattice lengths are the unstrained crystal's, and the bare levels the strained film's.", "bare_work_function_eV": 5.21}, "fit": "5 cells of Ni(100) on 1 of Ir₃Si(001), with [031] along [100], in 27.3 Å² and 59 atoms; the film is strained by −4.7% and −4.7% in the plane and +5.2% along its normal", "values": {"work_of_separation_J_per_m2": 5.49, "shortest_distance_across_A": 2.49, "contact_potential_eV": -0.13}, "standard_errors": {}, "definitions": {"work_of_separation_J_per_m2": "The energy to part the interface into two relaxed slabs, with the film still strained.", "shortest_distance_across_A": "The shortest distance between an atom of the substrate and one of the film.", "contact_potential_eV": "The film's work function less the substrate's, on the bare faces that join."}, "search": ["the learned potential PET-MAD, with D3's dispersion, relaxed 32 placings of 2 pairs of endings, and has a work of separation of 5.53 J/m² for this one", "Ir₃Si ends, before relaxing and in one cell of its face, in Ir₄, Ir₂Si₂ at 2.0 Å", "in the search, ferromagnetic Ni kept its bulk's structure throughout"], "other_endings": ["in the same DFT with Ir₃Si ending in Ir₂Si₂, Ir₄ at 2.0 Å, which ranks 0.79 J/m² behind: contact potential +0.35 eV and work of separation 4.69 J/m², with a bare work function of 4.86 eV for Ir₃Si and Ni–Si nearest across (its joined cell's furthest atom, of Ir, moved 0.42 Å)"], "bonding": "shortest distance across 2.49 Å (Ni–Ir, the film's atom first); contacts within 1.17 times their covalent radii and 0.7 Å of both atoms' shortest: Ni–Ir 58.5 per nm² at 2.49–2.93 Å", "structure": {"cell_A": [[5.228, 0.0, 0.0], [0.0, 5.228, 0.0], [0.0, 0.0, 36.0]], "symbols": "Ir Ir Si Si Ir Ir Ir Ir Ir Ir Si Si Ir Ir Ir Ir Ir Ir Si Si Ir Ir Ir Ir Ni Ni Ni Ni Ni Ni Ni Ni Ni Ni Ni Ni Ni Ni Ni Ni Ni Ni Ni Ni Ni Ni Ni Ni Ni Ni Ni Ni Ni Ni Ni Ni Ni Ni Ni", "substrate_atoms": 24, "positions_from_the_learned_potential_A": [[2.62, 2.61, 6.56], [5.23, 5.22, 6.56], [2.62, 5.23, 6.53], [0.0, 2.61, 6.53], [4.25, 1.63, 8.54], [0.98, 3.59, 8.54], [3.59, 4.24, 8.54], [1.63, 0.98, 8.54], [0.0, 0.0, 10.52], [2.61, 2.61, 10.52], [5.23, 2.61, 10.52], [2.61, 5.23, 10.52], [1.63, 4.25, 12.5], [3.59, 0.98, 12.51], [0.98, 1.63, 12.5], [4.25, 3.6, 12.51], [2.62, 2.62, 14.49], [0.0, 0.0, 14.51], [2.62, 5.22, 14.44], [0.0, 2.61, 14.45], [4.27, 1.69, 16.47], [0.96, 3.54, 16.46], [3.54, 4.27, 16.47], [1.69, 0.96, 16.46], [0.54, 1.57, 29.47], [0.01, 0.0, 27.65], [0.54, 1.57, 25.82], [0.01, 0.0, 24.0], [0.54, 1.57, 22.18], [0.01, 0.0, 20.35], [0.54, 1.57, 18.53], [1.58, 4.71, 29.47], [1.06, 3.14, 27.65], [1.58, 4.71, 25.82], [1.06, 3.14, 24.0], [1.58, 4.71, 22.18], [1.06, 3.14, 20.35], [1.58, 4.71, 18.53], [3.67, 0.52, 29.47], [3.15, 4.18, 27.65], [3.67, 0.52, 25.82], [3.15, 4.18, 24.0], [3.67, 0.52, 22.18], [3.15, 4.18, 20.35], [3.67, 0.52, 18.53], [4.72, 3.66, 29.47], [4.2, 2.09, 27.65], [4.72, 3.66, 25.82], [4.2, 2.09, 24.0], [4.72, 3.66, 22.18], [4.2, 2.09, 20.35], [4.72, 3.66, 18.53], [2.63, 2.62, 29.47], [2.1, 1.05, 27.65], [2.63, 2.62, 25.82], [2.1, 1.05, 24.0], [2.63, 2.62, 22.18], [2.1, 1.05, 20.35], [2.63, 2.62, 18.53]], "relaxed_positions_A": [[2.62, 2.61, 6.56], [5.23, 5.22, 6.56], [2.62, 5.23, 6.53], [0.0, 2.61, 6.53], [4.25, 1.63, 8.54], [0.98, 3.59, 8.54], [3.59, 4.24, 8.54], [1.63, 0.98, 8.54], [0.0, 0.0, 10.52], [2.61, 2.61, 10.52], [5.23, 2.61, 10.52], [2.61, 5.23, 10.52], [1.64, 4.26, 12.5], [3.59, 0.97, 12.5], [0.97, 1.64, 12.5], [4.26, 3.59, 12.5], [2.62, 2.62, 14.49], [0.0, 0.0, 14.53], [2.62, 5.22, 14.45], [0.0, 2.62, 14.45], [4.28, 1.68, 16.47], [0.95, 3.55, 16.47], [3.55, 4.28, 16.47], [1.68, 0.95, 16.46], [0.53, 1.57, 29.46], [0.01, 0.0, 27.64], [0.53, 1.57, 25.81], [0.01, 0.0, 23.99], [0.54, 1.57, 22.17], [0.01, 0.0, 20.35], [0.52, 1.58, 18.57], [1.58, 4.71, 29.46], [1.06, 3.14, 27.64], [1.58, 4.71, 25.81], [1.06, 3.14, 23.99], [1.58, 4.71, 22.17], [1.06, 3.14, 20.35], [1.59, 4.72, 18.57], [3.67, 0.53, 29.46], [3.15, 4.19, 27.64], [3.67, 0.53, 25.81], [3.15, 4.19, 23.99], [3.67, 0.53, 22.17], [3.14, 4.18, 20.35], [3.66, 0.51, 18.58], [4.71, 3.66, 29.46], [4.19, 2.1, 27.64], [4.71, 3.66, 25.81], [4.19, 2.1, 23.99], [4.71, 3.66, 22.17], [4.18, 2.1, 20.35], [4.73, 3.65, 18.57], [2.62, 2.62, 29.46], [2.1, 1.05, 27.64], [2.62, 2.62, 25.81], [2.1, 1.05, 23.99], [2.62, 2.62, 22.17], [2.1, 1.06, 20.35], [2.62, 2.62, 18.35]], "largest_force_eV_per_A": 0.043}, "run_times": ["structure search with the learned potential PET-MAD and D3 (59 atoms): 121 s on 16 vCPUs (Intel Xeon).", "r²SCAN+rVV10 relaxation of a slab in our DFT code, 5 runs (24 to 59 atoms): 60 to 769 s each on 16 vCPUs (Intel Xeon).", "r²SCAN+rVV10 single point of a slab in our DFT code, 5 runs (24 to 59 atoms): 23 to 710 s each on 16 vCPUs (AMD EPYC, Intel Xeon)."]}